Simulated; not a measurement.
{"material": "HfO2 with Sc on 12.5% of the cation sites and compensating vacancies on 3.12% of the O sites, as a (111) film at +2% biaxial strain", "wanted": "its permittivity, stiffness and piezoelectric constants", "series": ["HfO2 with 2n Sc on cation sites and n anion vacancies, in a cell of 32 formula units, as a (111) film at +2% strain: the number n changes", "Fluorite oxides with 4 Sc on cation sites and 2 anion vacancies, in a cell of 32 formula units, as a (111) film at +2% strain: the host changes", "HfO2 with 4 X on cation sites and 2 anion vacancies, in a cell of 32 formula units, as a (111) film at +2% strain: the element X changes", "HfO2 with 4 Sc on cation sites and 2 anion vacancies, in a cell of 32 formula units, as a (111) film: the strain changes"], "method": "Plane-wave PAW DFT in our DFT code, at 0 K, in a neutral periodic cell of 32 formula units, Hf28Sc4O62, with a smooth cutoff centred at 570 eV (510 in HSE06). Structures were searched with the learned potential PET-MAD, and relaxed on the forces of r²SCAN+rVV10. The cations are in one fixed quasi-random arrangement. Vacancies and guest anions are on the lowest sites that a search of each stress-free phase found. The search for the tetragonal phase leans against forms in which Hf and Zr lose their eighth bond, so such a form can lie lower. The film is a bulk cell with no surfaces, whose plane is held at this strain from the same composition's stress-free polar phase (positive is tensile). It can stretch and shear out of that plane. The other phases are clamped to that plane, each in the lowest of the orientations that fit it best. One that wasn't found may last in an orientation that fits less well. Values in r²SCAN, PBEsol and LDA are each relaxed again in that functional, on its own lattice. Gaps are between the last filled and the first empty level on four k-points that include Γ, after a search for lower electronic states, and HSE06's are on the r²SCAN+rVV10 structures. Optical permittivities and Born charges are by perturbation theory, on k-points that our DFT code refines. The ions' harmonic response, the stiffness and the Berry phases are by finite differences on the k-point (¼, ¼, ¼).", "definitions": "Permittivities are relative and at fixed strain, stiffnesses are at fixed field, and piezoelectric constants are the proper ones. All are those of one domain, with no part from moving walls, hopping defects or a change of phase. Axes 1, 2 and 3 are x, y and z, which lie along or near each cell's a, b and c. In the polar phase a is the long axis, and c points along the polarisation as counted from the fluorite structure. The tetragonal phase has a cell like the fluorite's, and its fourfold axis is that of its largest shift, which is usually a. d33f is along the normal of the film, with the plane across it clamped. A mean is a third of the trace. Stiffnesses are the slopes of the stress in the strained state, and C13 is that of σ3. The effective polar frequency is that at which one vibration with all the Born charges' strength would give the ions' part of the permittivity. The shifts are means along axis 3, for a field or a strain along it, and linearity is tested only there. Coordinations are Hoppe's effective ones.", "known_errors": ["Mean errors of r²SCAN+rVV10 against measurements at room temperature, with marks that were set beforehand: monoclinic and polar fluorites' static permittivity, 17% on 4 values (mark 25%); bulk yttria-stabilised zirconia's static permittivity, 21% on 4 values (mark 20%) and 44% on 1 change with doping, which misses; doped tetragonal and cubic films' static permittivity, 41% on 6 values (mark 25%), which misses; yttria-stabilised zirconia's optical permittivity, 9% on 1 value (mark 10%).", "For HfO2 and its alloys alone, the sizes were off by these amounts: static permittivity −31 to +145% (8 values).", "For ZrO2 and its alloys alone, the sizes were off by these amounts: static permittivity −11 to +27% (6 values); optical permittivity +9% (1 value).", "Laboratories differ by up to about half on these permittivities. Stiffnesses, piezoelectric constants, strained films and uncompensated vacancies weren't checked against measurements.", "Against denser k-meshes, in one or two doped cells, the semilocal permittivities, stiffnesses and e33 moved by 0.2% at most, and the shears' e by under 2%, but the one k-point splits tetragonal HfO2's two equal principal values by up to 6%.", "In 16 polar cells VASP, along our DFT code's patterns of shifts, differed on average by 2.9% in the ions' part of ε33, 3.7% in e33 and 0.6% in C33.", "In 3 doped hafnias, the standard deviation between two or three quasi-random arrangements was 0 to 2% in the monoclinic phase's mean static permittivity, 1 to 5% in the polar one's, 18 to 39% in the tetragonal one's and 7 to 43% in e33.", "In 5 doped zirconias, the standard deviation between two or three quasi-random arrangements was 0 to 1% in the monoclinic phase's mean static permittivity, 1 to 10% in the polar one's, 2 to 7% in the tetragonal one's and 3 to 32% in e33."], "doubts": ["Some of these results are doubtful; see the notes after them."], "phases": {"polar orthorhombic (Pca2₁)": {"mean_static_permittivity": {"r²SCAN+rVV10": 23.3, "r²SCAN": 24.3, "PBEsol": 24.7, "LDA": 23.4}, "static_permittivity_normal_to_the_film": {"r²SCAN+rVV10": 22.1, "r²SCAN": 22.7, "PBEsol": 23.3, "LDA": 22.6}, "static_permittivity_11_22_33": {"r²SCAN+rVV10": [20.4, 23.4, 26.2], "r²SCAN": [21.0, 24.6, 27.4], "PBEsol": [21.7, 25.4, 27.1], "LDA": [20.7, 23.8, 25.6]}, "mean_optical_permittivity": {"r²SCAN+rVV10": 4.65, "r²SCAN": 4.62, "PBEsol": 5.05, "LDA": 5.07}, "e33_C_per_m2": {"r²SCAN+rVV10": -0.41, "r²SCAN": -0.47, "PBEsol": -0.46, "LDA": -0.38}, "e31_C_per_m2": {"r²SCAN+rVV10": -1.19, "r²SCAN": -1.8, "PBEsol": -1.28, "LDA": -0.58}, "e32_C_per_m2": {"r²SCAN+rVV10": -0.97, "r²SCAN": -1.1, "PBEsol": -0.98, "LDA": -0.82}, "e15_C_per_m2": {"r²SCAN+rVV10": -0.06, "r²SCAN": -0.18, "PBEsol": -0.09, "LDA": 0.07}, "e24_C_per_m2": {"r²SCAN+rVV10": 0.76, "r²SCAN": 0.77, "PBEsol": 0.79, "LDA": 0.83}, "d33f_pm_per_V": {"r²SCAN+rVV10": 0.47, "r²SCAN": 0.19, "PBEsol": 0.52, "LDA": 1.12}, "C11_C22_C33_GPa": {"r²SCAN+rVV10": [324, 373, 369], "r²SCAN": [300, 366, 364], "PBEsol": [312, 354, 353], "LDA": [341, 377, 371]}, "C23_C13_C12_GPa": {"r²SCAN+rVV10": [111, 79, 119], "r²SCAN": [106, 70, 107], "PBEsol": [108, 81, 116], "LDA": [117, 92, 131]}, "C44_C55_C66_GPa": {"r²SCAN+rVV10": [71, 69, 104], "r²SCAN": [69, 61, 101], "PBEsol": [67, 64, 98], "LDA": [70, 72, 105]}, "gap_eV": {"r²SCAN+rVV10": 4.09, "r²SCAN": 4.18, "PBEsol": 3.65, "LDA": 3.6, "HSE06": 5.2}, "lattice_constants_A": {"r²SCAN+rVV10": [5.244, 5.061, 5.095], "r²SCAN": [5.261, 5.072, 5.109], "PBEsol": [5.24, 5.058, 5.092], "LDA": [5.191, 5.018, 5.046]}, "what_explains_them_in_r²SCAN+rVV10": {"angles_deg": [91.5, 91.4, 91.5], "volume_per_cation_site_A3": 33.77, "density_g_per_cm3": 9.48, "by_element": {"Sc": {"coordination": 6.0, "bond_A": 2.139, "bader_charge_e": 2.13, "mean_born_charge_e": 3.92, "shift_against_O_pm_per_MV_per_cm": 1.09, "shift_against_O_pm_per_percent_of_strain": -0.79}, "Hf": {"coordination": 6.5, "bond_A": 2.132, "bader_charge_e": 2.72, "mean_born_charge_e": 5.13, "shift_against_O_pm_per_MV_per_cm": 0.91, "shift_against_O_pm_per_percent_of_strain": -0.44}, "O": {"coordination": 3.4, "bond_A": 2.133, "bader_charge_e": -1.37, "mean_born_charge_e": -2.57}}, "mean_stress_in_the_plane_GPa": 5.7, "anions'_mean_polar_shift_A": 0.25, "vacancies'_and_guest_anions'_sites": [{"what": "anion vacancy", "bonded_sites": ["Hf", "Hf", "Sc"], "nearest_dopant_A": 2.2, "nearest_vacancy_A": 3.0}, {"what": "anion vacancy", "bonded_sites": ["Hf", "Hf", "Sc"], "nearest_dopant_A": 2.1, "nearest_vacancy_A": 3.0}], "effective_polar_frequency_per_cm": 284, "ions'_part_of_the_permittivity_33": {"linear": 21.6, "between fields of ±1 MV/cm": 21.6}, "with_the_ions_clamped": {"e33_C_per_m2": 0.54, "C33_GPa": 425}, "ions'_part_of_e33_C_per_m2": {"linear": -0.95, "between strains of ±0.5%": -0.95}}}, "tetragonal (P4₂/nmc)": {"orientation": "It has its fourfold axis at about 55° to the film's normal.", "mean_static_permittivity": {"r²SCAN+rVV10": 25.6, "r²SCAN": 26.4, "PBEsol": 27.1, "LDA": 26.0}, "static_permittivity_normal_to_the_film": {"r²SCAN+rVV10": 22.3, "r²SCAN": 23.0, "PBEsol": 23.7, "LDA": 22.4}, "static_permittivity's_principal_values": {"r²SCAN+rVV10": [19.3, 27.3, 30.3], "r²SCAN": [19.5, 28.5, 31.1], "PBEsol": [20.5, 29.5, 31.3], "LDA": [20.0, 27.8, 30.3]}, "mean_optical_permittivity": {"r²SCAN+rVV10": 4.65, "r²SCAN": 4.62, "PBEsol": 5.04, "LDA": 5.07}, "gap_eV": {"r²SCAN+rVV10": 4.69, "r²SCAN": 4.71, "PBEsol": 4.2, "LDA": 4.18, "HSE06": 5.91}, "lattice_constants_A": {"r²SCAN+rVV10": [5.173, 5.097, 5.061], "r²SCAN": [5.192, 5.109, 5.072], "PBEsol": [5.167, 5.096, 5.058], "LDA": [5.115, 5.053, 5.017]}, "share_of_Hf_and_Zr_with_eight_bonds_of_those_that_vacancies_allow": {"r²SCAN+rVV10": 0.24, "r²SCAN": 0.24, "PBEsol": 0.24, "LDA": 0.24}, "what_explains_them_in_r²SCAN+rVV10": {"angles_deg": [91.5, 92.6, 91.9], "volume_per_cation_site_A3": 33.29, "density_g_per_cm3": 9.616, "by_element": {"Sc": {"coordination": 5.9, "bond_A": 2.139, "bader_charge_e": 2.12, "mean_born_charge_e": 3.87, "shift_against_O_pm_per_MV_per_cm": 0.95}, "Hf": {"coordination": 6.6, "bond_A": 2.132, "bader_charge_e": 2.73, "mean_born_charge_e": 5.16, "shift_against_O_pm_per_MV_per_cm": 0.97}, "O": {"coordination": 3.4, "bond_A": 2.136, "bader_charge_e": -1.37, "mean_born_charge_e": -2.58}}, "mean_stress_in_the_plane_GPa": 2.6, "anions'_mean_tetragonal_shift_along_a_b_c_A": [0.26, 0.01, 0.01], "vacancies'_and_guest_anions'_sites": [{"what": "anion vacancy", "bonded_sites": ["Hf", "Hf", "Hf", "Sc"], "nearest_dopant_A": 2.1, "nearest_vacancy_A": 5.6}, {"what": "anion vacancy", "bonded_sites": ["Hf", "Hf", "Sc", "Sc"], "nearest_dopant_A": 2.0, "nearest_vacancy_A": 5.6}], "effective_polar_frequency_per_cm": 268, "ions'_part_of_the_permittivity_33": {"linear": 23.7, "between fields of ±1 MV/cm": 23.8}}}, "monoclinic (P2₁/c)": {"orientation": "It has its long axis (when stress-free) at about 55° to the film's normal, its twofold axis at about 55° to the film's normal and the normal within its obtuse angle.", "mean_static_permittivity": {"r²SCAN+rVV10": 18.0, "r²SCAN": 18.3, "PBEsol": 18.9, "LDA": 18.1}, "static_permittivity_normal_to_the_film": {"r²SCAN+rVV10": 19.2, "r²SCAN": 19.6, "PBEsol": 20.1, "LDA": 19.1}, "static_permittivity's_principal_values": {"r²SCAN+rVV10": [15.5, 19.1, 19.3], "r²SCAN": [15.5, 19.7, 19.7], "PBEsol": [16.1, 20.3, 20.3], "LDA": [15.6, 19.3, 19.3]}, "mean_optical_permittivity": {"r²SCAN+rVV10": 4.64, "r²SCAN": 4.6, "PBEsol": 5.02, "LDA": 5.06}, "gap_eV": {"r²SCAN+rVV10": 4.01, "r²SCAN": 4.14, "PBEsol": 3.62, "LDA": 3.52, "HSE06": 5.17}, "lattice_constants_A": {"r²SCAN+rVV10": [5.097, 5.297, 4.948], "r²SCAN": [5.118, 5.306, 4.963], "PBEsol": [5.094, 5.297, 4.942], "LDA": [5.042, 5.259, 4.897]}, "what_explains_them_in_r²SCAN+rVV10": {"angles_deg": [90.4, 94.9, 90.5], "volume_per_cation_site_A3": 33.27, "density_g_per_cm3": 9.622, "by_element": {"Sc": {"coordination": 6.1, "bond_A": 2.12, "bader_charge_e": 2.11, "mean_born_charge_e": 3.87, "shift_against_O_pm_per_MV_per_cm": 0.53}, "Hf": {"coordination": 6.5, "bond_A": 2.117, "bader_charge_e": 2.71, "mean_born_charge_e": 5.1, "shift_against_O_pm_per_MV_per_cm": 0.52}, "O": {"coordination": 3.4, "bond_A": 2.116, "bader_charge_e": -1.36, "mean_born_charge_e": -2.55}}, "mean_stress_in_the_plane_GPa": -2.2, "vacancies'_and_guest_anions'_sites": [{"what": "anion vacancy", "bonded_sites": ["Hf", "Hf", "Sc"], "nearest_dopant_A": 2.0, "nearest_vacancy_A": 3.9}, {"what": "anion vacancy", "bonded_sites": ["Hf", "Hf", "Sc"], "nearest_dopant_A": 2.0, "nearest_vacancy_A": 3.9}], "effective_polar_frequency_per_cm": 339, "ions'_part_of_the_permittivity_33": {"linear": 13.7, "between fields of ±1 MV/cm": 13.7}}}}, "changes": {"from": "HfO2 with Sc on 12.5% of the cation sites and compensating vacancies on 3.12% of the O sites, as a (111) film at 0% biaxial strain", "the polar phase's static permittivity normal to the film": {"r²SCAN+rVV10": 1.1, "r²SCAN": 1.1, "PBEsol": 0.9, "LDA": 1.4, "methods_agree_on_the_sign": "yes"}, "the polar phase's e33, in C/m²": {"r²SCAN+rVV10": 0.46, "r²SCAN": 0.31, "PBEsol": 0.34, "LDA": 0.51, "methods_agree_on_the_sign": "yes"}, "the polar phase's d33 with its plane clamped, in pm/V": {"r²SCAN+rVV10": 2.3, "r²SCAN": 2.15, "PBEsol": 2.27, "LDA": 2.63, "methods_agree_on_the_sign": "yes"}, "the tetragonal phase's static permittivity normal to the film, with its fourfold axis at about 55° to the film's normal": {"r²SCAN+rVV10": -5.3, "r²SCAN": -5.5, "PBEsol": -4.3, "LDA": -4.7, "methods_agree_on_the_sign": "yes", "note": "In at least one method the other case's tetragonal cell is far from its pure phase."}}, "r²SCAN+rVV10_structure_of_the_polar_phase": {"cell_A": [[10.486, -0.139, -0.124], [-0.131, 10.121, -0.124], [-0.131, -0.139, 10.188]], "fractional_positions": {"Sc": "0.0037 0.9832 0.9888; 0.7696 0.5006 0.7465; 0.4831 0.4876 0.4965; 0.4966 0.2644 0.2411", "Hf": "0.9859 0.9869 0.5064; 0.0160 0.7565 0.7503; 0.0209 0.7552 0.2454; 0.9793 0.4909 0.0000; 0.9855 0.4916 0.4997; 0.0125 0.2585 0.7514; 0.0139 0.2586 0.2484; 0.7675 0.9944 0.7535; 0.7700 0.9612 0.2575; 0.7374 0.7534 0.9936; 0.7300 0.7510 0.5064; 0.7628 0.4867 0.2542; 0.7196 0.2826 0.9902; 0.7388 0.2700 0.5167; 0.4936 0.9947 0.0044; 0.4837 0.9910 0.5024; 0.5174 0.7573 0.7481; 0.5140 0.7526 0.2458; 0.4747 0.4946 0.0014; 0.5110 0.2604 0.7423; 0.2709 0.9940 0.7533; 0.2726 0.9956 0.2519; 0.2393 0.7596 0.9984; 0.2352 0.7581 0.5025; 0.2672 0.4955 0.7465; 0.2647 0.4923 0.2542; 0.2279 0.2604 0.0008; 0.2345 0.2605 0.5014", "O": "0.8686 0.8579 0.8754; 0.8844 0.8589 0.6276; 0.8688 0.8465 0.3781; 0.8865 0.8725 0.1270; 0.9348 0.5967 0.8286; 0.8212 0.5913 0.5660; 0.9351 0.5876 0.3166; 0.8159 0.5901 0.0749; 0.8621 0.3604 0.8749; 0.8879 0.3601 0.6274; 0.8651 0.3561 0.3785; 0.8710 0.3471 0.1256; 0.9281 0.0976 0.8319; 0.8189 0.0928 0.5723; 0.8968 0.1037 0.3112; 0.6191 0.8984 0.8758; 0.6338 0.8951 0.6252; 0.6193 0.8960 0.3746; 0.6413 0.8865 0.1218; 0.6817 0.6632 0.8190; 0.5676 0.6593 0.5724; 0.6808 0.6552 0.3229; 0.5662 0.6624 0.0679; 0.6037 0.3930 0.8775; 0.6359 0.3929 0.6300; 0.6246 0.3614 0.3708; 0.6202 0.4044 0.1225; 0.6800 0.1600 0.8265; 0.5750 0.1573 0.5718; 0.6167 0.1424 0.0986; 0.3706 0.8611 0.8779; 0.3834 0.8596 0.6275; 0.3646 0.8567 0.3751; 0.3931 0.8646 0.1261; 0.4315 0.5957 0.8256; 0.3165 0.5942 0.5718; 0.4339 0.5894 0.3178; 0.3153 0.5972 0.0767; 0.3568 0.3594 0.8733; 0.3822 0.3575 0.6244; 0.3587 0.3569 0.3734; 0.3724 0.3628 0.1222; 0.4354 0.0984 0.8325; 0.3224 0.0955 0.5772; 0.4430 0.0928 0.3284; 0.3323 0.1040 0.0800; 0.1243 0.8915 0.8713; 0.1340 0.8987 0.6239; 0.1122 0.8983 0.3736; 0.1464 0.8913 0.1251; 0.1837 0.6595 0.8196; 0.0681 0.6623 0.5718; 0.1816 0.6610 0.3225; 0.0667 0.6634 0.0676; 0.1113 0.3932 0.8771; 0.1330 0.3943 0.6246; 0.1152 0.3941 0.3761; 0.1244 0.3967 0.1264; 0.1792 0.1556 0.8247; 0.0673 0.1589 0.5720; 0.1750 0.1552 0.3229; 0.0622 0.1575 0.0760"}}, "notes_on_the_results": {"doubts": ["In every method the tetragonal cell has distorted with the cell's own period, and only 24% of the Hf and Zr that could have eight bonds keep them. That can halve its permittivity."]}, "run_times": ["one phase's search with PET-MAD, and its r²SCAN+rVV10 relaxations in our DFT code, 3 runs (94 atoms): 1,304 to 2,056 s each on 4 vCPUs (AMD EPYC).", "one phase's search with PET-MAD, and its r²SCAN+rVV10 relaxations in our DFT code, 3 runs (94 atoms): 1,780 to 2,663 s each on 8 vCPUs (AMD EPYC).", "one phase's r²SCAN+rVV10 relaxations in our DFT code as a clamped film, with starts and steps from PET-MAD, 3 runs (94 atoms): 315 to 610 s each on 8 vCPUs (AMD EPYC, Intel Xeon).", "r²SCAN+rVV10 relaxations and responses to fields and strains, for 3 phases, in our DFT code (94 atoms): 4,688 s on 16 vCPUs (AMD EPYC).", "the phases relaxed again in r²SCAN, in our DFT code, with steps from PET-MAD (94 atoms): 176 s on 8 vCPUs (AMD EPYC).", "r²SCAN relaxations and responses to fields and strains, for 3 phases, in our DFT code (94 atoms): 4,877 s on 16 vCPUs (Intel Xeon).", "the phases relaxed again in PBEsol, in our DFT code, with steps from PET-MAD (94 atoms): 270 s on 8 vCPUs (Intel Xeon).", "PBEsol relaxations and responses to fields and strains, for 3 phases, in our DFT code (94 atoms): 1,701 s on 16 vCPUs (AMD EPYC).", "the phases relaxed again in LDA, in our DFT code, with steps from PET-MAD (94 atoms): 153 s on 8 vCPUs (AMD EPYC).", "LDA relaxations and responses to fields and strains, for 3 phases, in our DFT code (94 atoms): 4,848 s on 16 vCPUs (Intel Xeon).", "HSE06 single points in our DFT code, with a search for lower electronic states (94 atoms): 30 s on one H100."]}